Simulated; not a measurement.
{"formula": "Sn5(PO4)6", "space_group": "R-3", "property": "electric field gradients and quadrupole couplings", "method": {"name": "r²SCAN", "program": "dft", "known_error": "In our tests on 74 crystals, 83 quadrupole couplings of various elements lay typically 10% from the measured ones, and within 25% four times in five, though small ones can be far off."}, "notes": ["The gradients are for atoms at rest. Vzz is the tensor's principal value of largest size. A coupling is the size of eQVzz/h, for the isotope's tabulated quadrupole moment Q (Stone, IAEA, INDC(NDS)-0833, 2021). A site's number counts its element's sites in the structure's order.", "Spin–orbit coupling is left out, which can move the gradients at and beside Sn. In our tests it moved some heavy elements' by next to nothing, and Bi's in Bi₂Se₃ by over half.", "The remaining notes are on the crystal's structure and ground state.", "The gap in r²SCAN is typically 20 to 30% too narrow, by our tests."], "caution": "Some of these results are doubtful; see the notes after them.", "structure": {"cell": {"a": 8.372, "c": 23.196}, "sites": [["Sn", "3a", 0, 0, 0], ["Sn", "6c", 0, 0, 0.1482], ["Sn", "6c", 0, 0, 0.3499], ["P", "18f", 0.0015, 0.2896, 0.7487], ["O", "18f", 0.0082, 0.8012, 0.1935], ["O", "18f", 0.0318, 0.1978, 0.0884], ["O", "18f", 0.0825, 0.225, 0.3999], ["O", "18f", 0.0874, 0.2294, 0.7008]], "relaxed_in": "r²SCAN", "starting_structure": "a guess, made by putting other elements into another crystal's structure, and relaxing or resizing it with learned potentials"}, "values": {"sites": {"Sn1": {"Vzz_1e21_V_per_m2": -9.75, "asymmetry": 0.0}, "Sn2": {"Vzz_1e21_V_per_m2": -2.51, "asymmetry": 0.0}, "Sn3": {"Vzz_1e21_V_per_m2": 0.046, "asymmetry": 0.0}, "P": {"Vzz_1e21_V_per_m2": -1.21, "asymmetry": 0.95}, "O1": {"Vzz_1e21_V_per_m2": 12.5, "asymmetry": 0.22, "Vzz_axis": "at 12° to its shortest bond (to P)", "isotope": "17O", "quadrupole_coupling_size_MHz": 7.73, "highest_NQR_line_MHz": 2.3}, "O2": {"Vzz_1e21_V_per_m2": 10.2, "asymmetry": 0.68, "Vzz_axis": "at 16° to its shortest bond (to P)", "isotope": "17O", "quadrupole_coupling_size_MHz": 6.33, "highest_NQR_line_MHz": 1.77}, "O3": {"Vzz_1e21_V_per_m2": 11.9, "asymmetry": 0.25, "Vzz_axis": "at 13° to its shortest bond (to P)", "isotope": "17O", "quadrupole_coupling_size_MHz": 7.39, "highest_NQR_line_MHz": 2.19}, "O4": {"Vzz_1e21_V_per_m2": 10.7, "asymmetry": 0.4, "Vzz_axis": "at 14° to its shortest bond (to P)", "isotope": "17O", "quadrupole_coupling_size_MHz": 6.61, "highest_NQR_line_MHz": 1.93}}}, "ground_state": {"method": "r²SCAN", "program": "dft", "energy_above_hull_meV_per_atom": 0, "magnetic_order": "none"}, "notes_on_the_results": {"notes": ["By Löwdin's projections, O1's p orbital along the axis of Vzz holds 1.51 electrons, and the two across it 1.82 each on average; O3's p orbital along the axis of Vzz holds 1.51 electrons, and the two across it 1.81 each on average; O4's p orbital along the axis of Vzz holds 1.52 electrons, and the two across it 1.80 each on average. These counts move charge from anions to cations, so they compare only between sites with like neighbours, and to about 0.03 electron. In our tests such counts followed large changes of a gradient, but not always those of about 10%.", "Where the asymmetry is near 1, Vzz's sign and axis say little."]}, "run_times": {"this_property": ["r²SCAN single point with electric field gradients (35 atoms, 98 k-points): 8 s on 16 vCPUs (AMD EPYC).", "r²SCAN single point (35 atoms, 98 k-points): 16 s on 16 vCPUs (AMD EPYC).", "Together these used 6.4 vCPU-minutes."]}}